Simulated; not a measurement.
{"formula": "K3CeY3Se8", "space_group": "R-3m", "property": "effective masses", "method": {"name": "r²SCAN+rVV10 without spin–orbit coupling or phonons, as the bare bands' conductivity masses, averaged over each edge's carriers at 300 K", "program": "The DFT code and BoltzTraP2 26.3.1"}, "notes": ["A carrier's mass is the harmonic mean over directions.", "The distance to the next band is the least at one k-point, among the states within 0.1 eV of the edge.", "A density-of-states mass gives the effective density of states at 300 K, and can lie under the conductivity mass where a band isn't parabolic.", "Spin–orbit coupling splits a degenerate valence top, and can make the holes' density-of-states mass lighter.", "Values are capped at 50 mₑ. A heavier mass is only rough, and the interpolation's noise can make it far too light.", "Coordinates of k are in the reciprocal axes of the conventional cell.", "The remaining notes are on the crystal's structure and ground state.", "r²SCAN leaves the 4f electron of trivalent Ce at the Fermi level, which can make an insulator a metal. A partly filled 4f shell has several states in r²SCAN, and a calculation can end in one that is up to 0.1 eV per atom above the lowest.", "The gap in r²SCAN+rVV10 is typically 20 to 30% too narrow, by our tests."], "caution": "Some of these results are doubtful; see the notes after them.", "values": {"electron_mass_mₑ": "over 50", "electron_masses_by_direction_mₑ": {"in the ab plane": "over 50", "along c": "over 50"}, "electron_density_of_states_mass_mₑ": 30, "effective_density_of_conduction_states_at_300_K_per_cm3": 4.1e+21, "conduction_bottom_at": "zone-boundary point k = (0, 0.5, 1)", "distance_to_the_next_conduction_band_eV": 0.17, "hole_mass_mₑ": 1.1, "hole_masses_by_direction_mₑ": {"in the ab plane": 0.79, "along c": 9.9}, "hole_density_of_states_mass_mₑ": 2.4, "effective_density_of_valence_states_at_300_K_per_cm3": 9.4e+19, "valence_top_at": "Γ", "distance_to_the_next_valence_band_eV": 0.0}, "structure": {"cell": {"a": 8.326, "c": 22.863}, "sites": [["K", "9d", 0.5, 0, 0.5], ["Ce", "3a", 0, 0, 0], ["Y", "9e", 0.5, 0, 0], ["Se", "6c", 0, 0, 0.2643], ["Se", "18h", 0.1665, 0.8335, 0.0683]], "relaxed_in": "r²SCAN+rVV10", "starting_structure": "a calculated one from the Alexandria database"}, "ground_state": {"method": "r²SCAN+rVV10", "program": "dft", "energy_above_hull_meV_per_atom": 33, "magnetic_order": "none"}, "notes_on_the_results": {"notes": ["The conduction band comes within 0.02 eV of its bottom at Γ too.", "Electrons, whose edge lies at the zone-boundary point k = (0, 0.5, 1): 2500 mₑ in the ab plane and 45000 along c, with a harmonic mean of 3700. Their band comes within 0.02 eV of that edge at Γ, where the gap counts as direct. Their density-of-states mass, with all bands and valleys, is 30.1 mₑ. At the edge's own wavevector, the next band lies 0.17 eV higher. Among the states within 0.1 eV of the edge, that vertical distance is no smaller.", "Two bands meet at the valence top, to within 5 meV.", "HSE06 puts the conduction bottom at zone-boundary point k = (0, 0, 1.5), so the electrons' masses may differ from these.", "The conduction band may be cerium's 4f, which r²SCAN misplaces.", "The remaining notes are on the crystal's structure and ground state.", "Its Ce comes out tetravalent, with no moment, which is doubtful in a compound without N, O, F or Cl: in our tests Ce was trivalent in all 30 such compounds that had a gap and a measured structure, though most of their formulas ask for that. So the real crystal, if it exists, may have moments on Ce, and then a narrower gap or none, whatever the method's usual error."], "on_the_method": {"known_error": "We have no test on bands as narrow as its electrons', whose masses depend strongly on the functional, and whose real carriers often hop as small polarons."}}, "run_times": {"this_property": ["r²SCAN+rVV10 single point with band energies, 6 runs (15 atoms, 25 k-points): from 7 s (bands at 19 k-points) to 62 s (bands at 320 k-points) on 16 vCPUs (Intel Xeon), summing to 3.4 min.", "r²SCAN+rVV10 single point with band energies (15 atoms, 25 k-points, bands at 1 k-point): 13 s on 4 vCPUs (Intel Xeon).", "BoltzTraP2, band interpolation and Boltzmann transport (15 atoms, 12 bands, 356 irreducible k-points): 10 s on 4 vCPUs (AMD EPYC).", "Together these used 55 vCPU-minutes."]}}